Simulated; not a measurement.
{"formula": "TlAs4O6I", "space_group": "P6/mmm", "property": "electric field gradients and quadrupole couplings", "method": {"name": "r²SCAN+rVV10", "program": "dft", "known_error": "In our tests on 74 crystals, 83 quadrupole couplings of various elements lay typically 10% from the measured ones, and within 25% four times in five, though small ones can be far off."}, "notes": ["The gradients are for atoms at rest. Vzz is the tensor's principal value of largest size. A coupling is the size of eQVzz/h, for the isotope's tabulated quadrupole moment Q (Stone, IAEA, INDC(NDS)-0833, 2021).", "Spin–orbit coupling is left out, which can move the gradients at and beside Tl and I. In our tests it moved some heavy elements' by next to nothing, and Bi's in Bi₂Se₃ by over half.", "We haven't compared a gradient at Tl with measurement, so the known error doesn't cover it.", "The remaining notes are on the crystal's structure and ground state.", "The gap in r²SCAN+rVV10 is typically 20 to 30% too narrow, by our tests.", "With spin–orbit coupling a gap in r²SCAN+rVV10 is usually too narrow, so it needn't be nearer the real one than the gap without."], "caution": "Some of these results are doubtful; see the notes after them.", "values": {"sites": {"Tl": {"Vzz_1e21_V_per_m2": 4.08, "asymmetry": 0.0}, "As": {"Vzz_1e21_V_per_m2": -24.1, "asymmetry": 0.0, "isotope": "75As", "quadrupole_coupling_size_MHz": 181, "highest_NQR_line_MHz": 90.6}, "O": {"Vzz_1e21_V_per_m2": 10.2, "asymmetry": 0.84, "isotope": "17O", "quadrupole_coupling_size_MHz": 6.31, "highest_NQR_line_MHz": 1.71}, "I": {"Vzz_1e21_V_per_m2": 3.8, "asymmetry": 0.0, "Vzz_axis": "along c", "isotope": "127I", "quadrupole_coupling_size_MHz": 63.2, "highest_NQR_line_MHz": 18.9}}}, "structure": {"cell": {"a": 5.292, "c": 9.117}, "sites": [["Tl", "1a", 0, 0, 0], ["As", "4h", "1/3", "2/3", 0.2873], ["O", "6i", 0.5, 0, 0.1808], ["I", "1b", 0, 0, 0.5]], "relaxed_in": "r²SCAN+rVV10", "starting_structure": "a calculated one, made by putting other elements into a structure from the Materials Project or the Crystallography Open Database and relaxing it with the learned potential PET-OMat"}, "ground_state": {"method": "r²SCAN+rVV10", "program": "dft", "energy_above_hull_meV_per_atom": 0, "magnetic_order": "none"}, "notes_on_the_results": {"notes": ["By Löwdin's projections, I's p orbital along the axis of Vzz holds 1.83 electrons, and the two across it 1.82 each on average. These counts move charge from anions to cations, so they compare only between sites with like neighbours, and to about 0.03 electron. In our tests an imbalance of under 0.2 electron followed the gradient poorly.", "Where the asymmetry is near 1, Vzz's sign and axis say little."]}, "run_times": {"this_property": ["r²SCAN+rVV10 single point with electric field gradients (12 atoms, 196 k-points): 10 s on 4 vCPUs (AMD EPYC).", "r²SCAN+rVV10 single point (12 atoms, 196 k-points): 12 s on 4 vCPUs (AMD EPYC).", "Together these used 88 vCPU-seconds."]}}